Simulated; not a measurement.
{"formula": "Sr2MnZrO6", "space_group": "Fm-3m", "property": "magnetocrystalline anisotropy and orbital moments", "method": {"name": "r²SCAN with spin–orbit coupling, in the projected form, by second variation", "program": "dft", "known_error": "On insulators with first-row d³ or high-spin d⁵ ions in our tests, it missed the measured anisotropy by up to 0.35 meV per magnetic atom. On eight of those in the DFT code, second variation missed by up to 0.13 meV, which was half of that crystal's measured value, and gave the wrong sign for one with a tiny anisotropy. r²SCAN has no unique form for spins that can tilt. On 60 random magnets with small cells, in the DFT code but with older PAW data and coarser k-meshes, the spin–orbit part in its multicollinear form, which we trust less, differed from the projected form's by a median of 21%, and had the other sign for 6. In the projected form, second variation came within 10% of self-consistent runs for 56 of the 58 of those that had both."}, "notes": ["These values belong to the calculated collinear order, which may well not be the real one, and another order would have others.", "Spin–orbit coupling is added to the collinear state by second variation. In r²SCAN the spin moments within atomic spheres are Mn ±2.46 μB. This calculation leaves out the U, so its moments and gap differ from the ground state's. Without spin–orbit coupling, and on a rough k-mesh, the gap is about 2.4 eV.", "The anisotropy is for 0 K, and includes the dipolar energy. We haven't tested the orbital moments against measurements.", "The remaining notes are on the crystal's structure and ground state.", "In our tests on oxides, the gap in r²SCAN with a U missed measured ones by 0.5 eV on average, and was about as often too wide as too narrow.", "r²SCAN+U can choose the wrong magnetic order, or give one to a crystal that really has none."], "caution": "Some of these results are doubtful; see the notes after them.", "structure": {"cell": {"a": 7.919}, "sites": [["Sr", "8c", 0.25, 0.25, 0.25], ["Mn", "4a", 0, 0, 0], ["Zr", "4b", 0.5, 0.5, 0.5], ["O", "24e", 0.2393, 0, 0]], "relaxed_in": "r²SCAN+U (U = 1.7 eV on Mn)", "starting_structure": "a calculated one from the Materials Project"}, "values": {"anisotropy_constant_MJ_per_m3": -0.016, "anisotropy_energy_meV_per_magnetic_atom": -0.012, "easy_plane_at_right_angles_to": "c", "direction_is_clear_of_the_known_error": false, "orbital_moments_μB": {"spins along c": {"Mn": -0.016}, "spins along a": {"Mn": -0.016}}}, "ground_state": {"method": "r²SCAN+U", "program": "dft", "energy_above_hull_meV_per_atom": 0, "magnetic_order": "antiferromagnetic"}, "notes_on_the_results": {"notes": ["In the calculated order, spins are opposed in 2/3 of the Mn–Mn pairs at 5.60 Å and in none at 7.92 Å. The real crystal's pattern can be another.", "The spins come out lying in the plane at right angles to c. Along c they cost 0.0122 meV per magnetic atom more, so K = −0.0158 MJ/m³, to within about 0.0001 from the k-points and their smearing. K is less than semilocal functionals usually miss by in an insulator, so which direction is easier isn't settled. The order has less symmetry than the crystal, and this is for the domain whose spins are reversed by the shortest step along [011] and kept by that along [110].", "In meV per magnetic atom, the energy along a less that along c is made of +0.0010 from spin–orbit coupling in second variation and −0.0132 from the dipolar fields between the atoms (without a sample's shape). Half the change in each element's spin–orbit energy is Sr −0.0001, Mn +0.0038, Zr −0.0025, O −0.0002. That splits what two elements cause together equally between them, and would add up to the first part if second order were exact.", "Orbital moments are means over a site's atoms, projected on orthogonalised (Löwdin) atomic orbitals, in second variation, and positive where parallel to the atom's spin.", "The elements' parts nearly cancel, so second variation may be far off a self-consistent result.", "The dipolar part is summed over the spin density of the run without spin–orbit coupling. It leaves out each atom's field on itself, taking an atom to be all the points that lie nearest to it.", "In its projected form, r²SCAN sees the spin density only along the direction that is being tested, so a tilt of the spins away from that direction has no exchange field.", "The finest k-mesh has 256 points, with a smearing of 0.05 eV. The directions are compared by their free energies at that smearing. The PAW data and the cutoff, of 594 eV, are the defaults of the DFT code.", "The remaining notes are on the crystal's structure and ground state.", "In rougher runs, whose k-points may differ, another magnetic order has nearly the lowest one's energy, and a gap in r²SCAN+U that is about 0.5 eV wider."]}, "run_times": {"this_property": ["r²SCAN single point (20 atoms, 32 k-points, spin-polarised): 12 s on 4 vCPUs (Intel Xeon).", "NumPy and SciPy, dipolar sum over the spin density: 8 s on 4 vCPUs (Intel Xeon).", "r²SCAN single point with force-theorem magnetic anisotropy, continued from the converged state, 2 runs (20 atoms, 32 k-points, spin-polarised): 36 s and 95 s (256-point k-mesh for the non-self-consistent bands) on 4 vCPUs (Intel Xeon).", "Together these used 10 vCPU-minutes."]}}